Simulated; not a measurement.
{"formula": "MoSe2", "space_group": "R3m", "property": "point defect", "of": {"defect": "interstitial H"}, "method": {"name": "r²SCAN+rVV10 supercell at one k-point, searched from several starting structures in PBEsol, corrected for its size, and set against HSE06's band edges", "program": "VASP 6.6.1, with our DFT code for the band edges and the permittivity, and pydefect 0.10.1 for the correction", "known_error": "This sort of defect wasn't checked systematically, but donors' levels deeper than 0.1 eV were 0.4 eV from measured ones on average, and anion vacancies' 0.6 eV; formation energies were 0.5 eV off for Schottky and Frenkel pairs, nearly all in halides, and a like calculation of neutral oxygen vacancies was 0.8 eV off."}, "notes": ["Charges from +1 to −1 were calculated, in a supercell of 48 atoms whose images lie 10.1 Å apart. There, at one mean-value k-point, away from Γ, VASP relaxed 14 defect structures with PBEsol, and then, with r²SCAN+rVV10, the best at each charge that the defect held. A relaxation stops, often at its first step in the second functional, once it is predicted to gain under 4 meV more in the first or 8 meV in the second, and that gain is counted. One that runs out of steps may have up to 50 meV left. The size correction (after Kumagai and Oba) uses a static permittivity of 6.9 to 16.4 by axis.", "H₂ is taken as no richer than at 1000 K and 1 bar, and all else is at 0 K.", "Only its likeliest places were calculated, so a lower one may have been missed. Only the nearest neighbours are listed, so longer bonds may be left out."], "caution": "Some of these results are doubtful; see the notes after them.", "values": {"host_band_gap_eV": 1.41, "stable_charges": [1, 0], "transition_levels": [{"charges": "+1/0", "above_valence_band_eV": 1.0, "below_conduction_band_eV": 0.41}], "formation_energy_with_fermi_level_at_valence_band_top_eV": {"+1": 0.91, "0": 1.91, "-1": 3.5}, "formation_energy_with_fermi_level_in_mid_gap_eV": 1.62, "growth_for_these_energies": {"favours_the_defect": "most", "chemical_potentials_from_elements_at_0_K_eV": {"H": -0.71}, "in_equilibrium_with": ["H₂ gas at 1000 K and 1 bar"]}, "unpaired_electrons": {"+1": 0, "0": 1}, "capture_of_a_carrier": {"charge_before": 0, "captures": "hole", "zero_phonon_line_eV": 1.0, "relaxation_energy_eV": 0.06, "mean_phonon_energy_meV": null, "huang_rhys_factor": null, "classical_barrier_to_nonradiative_capture_eV": null, "emission_peak_if_radiative_eV": 0.93, "emission_width_at_300_K_eV": 0.14}}, "structure": {"cell": {"a": 3.308, "c": 19.602}, "sites": [["Mo", "3a", 0, 0, 0], ["Se", "3a", 0, 0, 0.2489], ["Se", "3a", 0, 0, 0.4178]], "relaxed_in": "r²SCAN+rVV10", "starting_structure": "a calculated one from the Open Quantum Materials Database"}, "ground_state": {"method": "r²SCAN+rVV10", "program": "our DFT code", "energy_above_hull_meV_per_atom": 0, "magnetic_order": "none"}, "notes_on_the_results": {"notes": ["Aligned by the mean electrostatic potential, HSE06's valence-band top lies 0.22 eV below r²SCAN+rVV10's, and its conduction-band bottom 0.20 eV above r²SCAN+rVV10's, whose gap is 0.99 eV with the supercell's settings. Unless it is said below, a deep level stays put while those edges move, so its depth changes by that edge's shift.", "No negative state was found to be stable in the gap (though the crossing (0/−1) lies only 0.18 eV inside the conduction band).", "At a charge of +1, it has 3 Mo at 1.91 Å. At a charge of 0, with one unpaired electron and 53% of the atoms' spin on two Mo, it has 3 Mo at 1.93 to 1.95 Å.", "At a charge of −1 it or the atoms near it can rearrange, but the best such structure that was found misses being stable by 0.18 eV where it comes nearest: it has 3 Se at 2.01 to 2.27 Å.", "At a charge of 0 the defect can capture a hole from the valence-band top, which frees 1.00 eV. The atoms then move, by 1.0 amu^½ Å in mass-weighted distance, and give 0.06 eV to phonons, so the emission peaks at 0.93 eV. They relax too little within the cell for the phonons' energy to be told from noise, but by a classical estimate the band is 0.14 eV wide at half its height at 300 K. As it came, that energy is 32 meV, for a Huang–Rhys factor of 2.0, which is only for information. The two states' parabolas cross 3.4 eV up, which is the classical barrier to capture without light. Any error in HSE06's gap passes into these energies. With so little relaxation the barrier can't be told from noise either. In our tests in GaN, this method's emission peaks were 0.15 to 0.9 eV too low.", "The remaining notes are on the crystal's structure and ground state.", "At its size, the gap in r²SCAN+rVV10 is typically 20 to 40% too narrow, by our tests, and can be under half the real one."]}, "run_times": {"this_property": ["Our DFT code, r²SCAN single point, 2 runs (3 atoms): 2 s (196 k-points) and 3 s (722 k-points) on 4 vCPUs (AMD EPYC).", "Our DFT code, r²SCAN single point with band energies, 4 runs (3 atoms): from 3 s (196 k-points, bands at 19 k-points) to 4 s (432 k-points, bands at 4 k-points) on 4 vCPUs (AMD EPYC), summing to 14 s.", "Our DFT code, HSE06 single point with band energies (3 atoms, 256 k-points, bands at 4 k-points): 20 s on 16 vCPUs (AMD EPYC).", "Our DFT code, r²SCAN DFPT Γ-point phonons, permittivity and Born charges with their ground state (3 atoms, 256 k-points, 256-point k-mesh for the density and further k-points of its own for the field's response): 13 s on 4 vCPUs (AMD EPYC).", "pydefect, finite-size charge corrections, 16 runs: 2 to 3 s each on 4 vCPUs (AMD EPYC), summing to 40 s.", "Its runs, timed or not, include those on the perfect crystal, and any on an element, but not those behind its hull of competing phases."]}}